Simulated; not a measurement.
{"formula": "ScVO4", "space_group": "I4_1/amd", "property": "shifts of the vibrations at Γ with pressure", "method": {"name": "harmonic modes at Γ, from force constants by perturbation theory in r²SCAN, in cells with 2% less and more volume, with the shape and atoms relaxed", "program": "The DFT code, with our own scripts for the modes and their slopes", "known_error": "In our tests on 14 insulators without moments, half of 62 measured slopes, all under 10 cm⁻¹ per GPa, were met within 0.4, and nine in ten within 1.1."}, "notes": ["A Grüneisen parameter is −d ln ν/d ln V, and a slope is that times the frequency over the bulk modulus, both at zero pressure and 0 K.", "In our tests, two codes' Grüneisen parameters differed by up to 0.15 for lines above 170 cm⁻¹, and mostly by up to 0.4 for those from 90 to 150, and none under 90 was compared. For a line near 90 cm⁻¹ that pressure softens fast, they were −5.9 and −4.4.", "Polar modes are taken at their transverse frequencies.", "The remaining notes are on the crystal's structure and ground state.", "In our tests on thirteen oxides of pentavalent V, the gap in r²SCAN was from 13% narrower than the measured one to 30% wider, and more often wider."], "values": {"highest_mode_slope_cm-1_per_GPa": 5.6, "highest_mode_gruneisen_parameter": 0.98, "least_gruneisen_parameter_of_modes_from_50_cm-1": -7.8, "modes": [{"frequency_cm-1": 104, "symmetry": "B1u", "allowed_in": "neither Raman nor infrared", "gruneisen_parameter": -7.8, "slope_cm-1_per_GPa": -5.0, "kinetic_energy_and_motion": "O 100%; turns VO₄ groups"}, {"frequency_cm-1": 122, "symmetry": "Eg", "allowed_in": "Raman", "gruneisen_parameter": 1.8, "slope_cm-1_per_GPa": 1.3, "kinetic_energy_and_motion": "O 58%, Sc 32%; turns VO₄ groups"}, {"frequency_cm-1": 277, "symmetry": "B1g", "allowed_in": "Raman", "gruneisen_parameter": 1.54, "slope_cm-1_per_GPa": 2.6, "kinetic_energy_and_motion": "O 50%, V 49%; shifts VO₄ groups"}, {"frequency_cm-1": 306, "symmetry": "Eg", "allowed_in": "Raman", "gruneisen_parameter": 3.83, "slope_cm-1_per_GPa": 7.1, "kinetic_energy_and_motion": "Sc 58%, O 25%, V 17%; stretches Sc–O"}, {"frequency_cm-1": 350, "symmetry": "A1g", "allowed_in": "Raman", "gruneisen_parameter": 0.95, "slope_cm-1_per_GPa": 2.0, "kinetic_energy_and_motion": "O 100%; bends VO₄ groups"}, {"frequency_cm-1": 402, "symmetry": "Eg", "allowed_in": "Raman", "gruneisen_parameter": 0.31, "slope_cm-1_per_GPa": 0.8, "kinetic_energy_and_motion": "O 85%; bends VO₄ groups"}, {"frequency_cm-1": 494, "symmetry": "B1g", "allowed_in": "Raman", "gruneisen_parameter": 0.79, "slope_cm-1_per_GPa": 2.4, "kinetic_energy_and_motion": "O 81%, V 18%; bends VO₄ groups"}, {"frequency_cm-1": 831, "symmetry": "B1g", "allowed_in": "Raman", "gruneisen_parameter": 1.11, "slope_cm-1_per_GPa": 5.7, "kinetic_energy_and_motion": "O 69%, V 30%; stretches V–O antisymmetrically"}, {"frequency_cm-1": 864, "symmetry": "Eg", "allowed_in": "Raman", "gruneisen_parameter": 0.97, "slope_cm-1_per_GPa": 5.1, "kinetic_energy_and_motion": "O 71%, V 28%; stretches V–O antisymmetrically"}, {"frequency_cm-1": 939, "symmetry": "A1g", "allowed_in": "Raman", "gruneisen_parameter": 0.98, "slope_cm-1_per_GPa": 5.6, "kinetic_energy_and_motion": "O 100%; stretches V–O symmetrically"}], "other_modes_as_cm-1_and_gruneisen_parameter": [[167, -0.3], [179, 3.47], [191, 2.91], [200, 0.22], [206, -1.11], [268, 3.55], [269, -0.73], [321, 0.36], [370, 0.16], [446, 0.78], [454, 1.04], [788, 1.08], [817, 1.05], [916, 0.99]], "bulk_modulus_GPa": 164, "percent_change_of_axes_for_1_percent_of_volume": {"a": 0.37, "c": 0.26}}, "measured": ["Measured: bulk modulus 178 GPa (zircon, 300 K, high-pressure powder XRD)."], "structure": {"origin_choice": 2, "cell": {"a": 6.78, "c": 6.118}, "sites": [["Sc", "4a", 0, 0.75, 0.125], ["V", "4b", 0, 0.25, 0.375], ["O", "16h", 0, 0.0571, 0.197]], "relaxed_in": "r²SCAN", "starting_structure": "a measured one from the Crystallography Open Database"}, "ground_state": {"method": "r²SCAN", "program": "dft", "energy_above_hull_meV_per_atom": 0, "magnetic_order": "none"}, "notes_on_the_results": {"notes": ["A separate calculation of its harmonic spectrum, by frozen waves, found no imaginary mode at its own wavevectors."]}, "run_times": {"this_property": ["r²SCAN relaxation in a fixed cell, 5 runs (12 atoms, 256 k-points): from 4 s (1 step) to 9 s (5 steps) on 16 vCPUs, summing to 33 s.", "r²SCAN DFPT Γ-point phonons with their ground state, 3 runs (12 atoms, 4×4×4 k-mesh): 46 to 93 s each on 16 vCPUs, summing to 3.7 min.", "Together these used 69 vCPU-minutes."]}}